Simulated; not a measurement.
{"formula": "Cs2PbNp3S8", "space_group": "R3m", "property": "effective masses", "method": {"name": "r²SCAN+rVV10 without spin–orbit coupling or phonons, as the bare bands' conductivity masses, averaged over each edge's carriers at 300 K", "program": "The DFT code and BoltzTraP2 26.3.1"}, "notes": ["A carrier's mass is the harmonic mean over directions.", "The distance to the next band is the least at one k-point, among the states within 0.1 eV of the edge.", "The masses are averaged over magnetic domains.", "The moments are held in their order, which a real crystal may have lost at 300 K. Another order, even of nearly the same energy, can halve or double a heavy mass.", "Values are capped at 50 mₑ. A heavier mass is only rough, and the interpolation's noise can make it far too light.", "In reality an actinide's 5f bands are much changed by spin–orbit coupling and by correlation, which are left out, so the figures for any edge that is made of them are only a rough guide.", "The remaining notes are on the crystal's structure and ground state.", "A partly filled 5f shell has several states in r²SCAN, and a calculation can end in one that is up to 0.1 eV per atom above the lowest, with another gap and another ranking of the magnetic orders.", "The ground state's moments on neptunium are the spins alone, without the orbital moments that spin–orbit coupling brings. The real moments on neptunium, and their order, may be quite different, or they may vanish.", "r²SCAN puts the filled 5f levels of neptunium too high and the empty ones too low, so the real gap may be much wider than r²SCAN's.", "With spin–orbit coupling a gap in r²SCAN+rVV10 is usually too narrow, so it needn't be nearer the real one than the gap without.", "r²SCAN+rVV10 can choose the wrong magnetic order, or give one to a crystal that really has none."], "caution": "Some of these results are doubtful; see the notes after them.", "values": {"electron_mass_mₑ": 18, "electron_masses_by_direction_mₑ": {"in the ab plane": 17, "along c": 23}, "electron_density_of_states_mass_mₑ": 6.8, "effective_density_of_conduction_states_at_300_K_per_cm3": 4.5e+20, "distance_to_the_next_conduction_band_of_its_spin_eV": 0.01, "hole_mass_mₑ": 22, "hole_masses_by_direction_mₑ": {"in the ab plane": 16, "along c": "over 50"}, "hole_density_of_states_mass_mₑ": 8.7, "effective_density_of_valence_states_at_300_K_per_cm3": 6.4e+20, "distance_to_the_next_valence_band_of_its_spin_eV": 0.0}, "structure": {"cell": {"a": 8.105, "c": 25.029}, "sites": [["Cs", "3a", 0, 0, 0], ["Cs", "3a", 0, 0, 0.3565], ["Pb", "3a", 0, 0, 0.6007], ["Np", "9b", 0.1686, 0.8314, 0.8299], ["S", "3a", 0, 0, 0.2217], ["S", "3a", 0, 0, 0.7743], ["S", "9b", 0.1536, 0.8464, 0.1087], ["S", "9b", 0.1749, 0.8251, 0.5572]], "relaxed_in": "r²SCAN+rVV10", "starting_structure": "a calculated one from the Alexandria database"}, "ground_state": {"method": "r²SCAN+rVV10", "program": "dft", "energy_above_hull_meV_per_atom": 97, "magnetic_order": "antiferromagnetic"}, "notes_on_the_results": {"notes": ["Holes: 16.3 mₑ in the ab plane and 77 along c, with a harmonic mean of 22.1. Their density-of-states mass, with all bands and valleys, is 8.65 mₑ. At the edge's own wavevector, the next band of its spin lies 0.08 eV lower. Among the states within 0.1 eV of the edge, that vertical distance falls to zero.", "The gap of these bands, 1.06 eV, is well under HSE06's, 2.30, so their edges may be other states than the real ones, or have other shapes.", "The magnetic cell is twice as large as the crystal's primitive cell. That folds the bands, so the next band can be the same one, brought from another wavevector."], "on_the_method": {"known_error": "We have no test on magnets or on bands as narrow as its electrons' and holes', whose masses depend strongly on the functional, and whose real carriers often hop as small polarons."}}, "run_times": {"this_property": ["r²SCAN+rVV10 single point with band energies, 4 runs (28 atoms, 48 k-points, spin-polarised): from 7.8 min (bands at 22 k-points) to 52 min (bands at 320 k-points) on 16 vCPUs, summing to 2.0 h.", "BoltzTraP2, band interpolation and Boltzmann transport (28 atoms, 30 bands, 99 irreducible k-points): 4 s on 4 vCPUs (AMD EPYC).", "Together these used 32 vCPU-hours."]}}